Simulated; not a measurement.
{"formula": "MgSe2O5", "space_group": "Pbcn", "property": "point defect", "of": {"defect": "V on Mg's site"}, "method": {"name": "r²SCAN supercell at one k-point, searched from several starting structures in PBEsol, relaxed in VASP, given its energies by single points in our DFT code, corrected for its size, and set against HSE06's band edges", "program": "VASP 6.6.1 for the supercells' structures, with our DFT code for their energies, our DFT code for the band edges and the permittivity, and pydefect 0.10.1 for the correction", "known_error": "Twenty-nine levels of Ti to Cu, nearly all in tetrahedral semiconductors, were 0.2 eV from measured ones on average, but both in gaps of over 3.5 eV were 0.8 too high; formation energies were 0.5 eV off for Schottky and Frenkel pairs, nearly all in halides, and a like calculation of neutral oxygen vacancies was 0.8 eV off. All those tests but the oxygen vacancies' had VASP's energies for the supercells, and not our DFT code's. The cells weren't relaxed again in our DFT code, which would usually change the energies only slightly. A capture's relaxation and emission peak are more sensitive to that."}, "notes": ["Charges from +3 to −3 were calculated, in a supercell of 128 atoms whose images lie 12.4 Å apart. There, at one mean-value k-point, away from Γ, VASP relaxed 43 defect structures with PBEsol, and then, with r²SCAN, the best at each charge that the defect held. A relaxation stops, often at its first step in the second functional, once it is predicted to gain under 4 meV more in the first or 8 meV in the second, and that gain is counted. One that runs out of steps may have up to 50 meV left. The size correction (after Kumagai and Oba) uses a static permittivity of 6.8 to 11.4 by axis.", "The remaining notes are on the crystal's structure and ground state.", "The gap in r²SCAN is typically 20 to 30% too narrow, by our tests."], "values": {"host_band_gap_eV": 4.4, "stable_charges": [2, 1, 0, -2, -3], "transition_levels": [{"charges": "+2/+1", "above_valence_band_eV": 0.94, "below_conduction_band_eV": 3.45}, {"charges": "+1/0", "above_valence_band_eV": 2.73, "below_conduction_band_eV": 1.67}, {"charges": "0/-2", "above_valence_band_eV": 3.41, "below_conduction_band_eV": 0.99}, {"charges": "-2/-3", "above_valence_band_eV": null, "below_conduction_band_eV": null}], "formation_energy_with_fermi_level_at_valence_band_top_eV": {"+3": -1.73, "+2": -1.76, "+1": -0.82, "0": 1.91, "-1": 5.63, "-2": 8.73, "-3": 12.95}, "formation_energy_with_fermi_level_in_mid_gap_eV": 1.38, "growth_for_these_energies": {"favours_the_defect": "most", "chemical_potentials_from_elements_at_0_K_eV": {"V": -5.94, "Mg": -5.82}, "in_equilibrium_with": ["O₂ gas at 1000 K and 1 bar", "elemental Se", "solid V₂O₃(SeO₃)₂ from the Materials Project"]}, "unpaired_electrons": {"+2": 1, "+1": 2, "0": 3, "-2": null, "-3": 4}, "capture_of_a_carrier": {"charge_before": 0, "captures": "hole", "zero_phonon_line_eV": 2.73, "relaxation_energy_eV": 0.86, "mean_phonon_energy_meV": 74, "huang_rhys_factor": 11.5, "classical_barrier_to_nonradiative_capture_eV": 1.03, "emission_peak_if_radiative_eV": 1.87, "emission_width_at_300_K_eV": 0.63}}, "structure": {"cell": {"a": 6.825, "b": 10.39, "c": 6.044}, "sites": [["Mg", "4c", 0, 0.0601, 0.25], ["Se", "8d", 0.1329, 0.3456, 0.0304], ["O", "4c", 0, 0.4315, 0.25], ["O", "8d", 0.1576, 0.0679, 0.5477], ["O", "8d", 0.1912, 0.2086, 0.1572]], "relaxed_in": "r²SCAN", "starting_structure": "a calculated one from the Materials Project"}, "ground_state": {"method": "r²SCAN", "program": "our DFT code", "energy_above_hull_meV_per_atom": 0, "magnetic_order": "none"}, "notes_on_the_results": {"notes": ["Aligned by the mean electrostatic potential, HSE06's valence-band top lies 0.53 eV below r²SCAN's, and its conduction-band bottom 0.37 eV above r²SCAN's, whose gap is 3.50 eV with the supercell's settings. Unless it is said below, a deep level stays put while those edges move, so its depth changes by that edge's shift.", "The formation energies and levels are from single points in our DFT code with r²SCAN, at the same k-point, on the structures that VASP relaxed: the perfect cell's and the defect's at charges of +3, +2, +1, 0, −1, −2 and −3. The elements' energies are our DFT code's too, as the chemical potentials are. The structures, the spins, the orbitals that decide which states count and the relaxation that follows a capture are VASP's. So are r²SCAN's own gap and band edges above, and the energy by which the perfect crystal traps a carrier, which therefore compares only roughly with the energies here.", "The level (0/−2) takes more than one electron at once (negative U), and there the charge −1 lies 0.32 eV higher.", "At a charge of +2, with one unpaired electron and 88% of the atoms' spin on one V, it has 6 O at 1.93 to 1.97 Å, where Mg had 6 O at 2.10 Å. At a charge of +1, with two unpaired electrons and 93% of the atoms' spin on one V, it has 6 O at 2.00 to 2.07 Å, where Mg had 6 O at 2.10 Å. At a charge of 0, with three unpaired electrons and 93% of the atoms' spin on one V, it has 6 O at 2.10 to 2.14 Å, where Mg had 6 O at 2.10 Å. At a charge of −2, with three unpaired electrons and 70% of the atoms' spin on one V, it has 6 O at 1.93 to 2.14 Å, where Mg had 6 O at 2.10 Å, and one O atom has moved 1.2 Å away from the defect's site. At a charge of −3, with four unpaired electrons and 73% of the atoms' spin on one V, it has 6 O at 2.07 to 2.19 Å, where Mg had 6 O at 2.10 Å, and one O atom has moved 1.2 Å away from the defect's site.", "At a charge of 0 the defect can capture a hole from the valence-band top, which frees 2.73 eV. The atoms then move, by 2.3 amu^½ Å in mass-weighted distance, and give 0.86 eV to phonons, so the emission peaks at 1.87 eV. Of that relaxation, 0.28 eV is the correction for the cell's size, mostly for the ions' polarisation beyond it. The motion and its forces are only those within the cell. By the forces that set off that motion, the phonons' mean energy is 74 meV, and so the Huang–Rhys factor is 11. That makes the band 0.59 eV wide at half its height in the cold, and 0.63 eV at 300 K. The two states' parabolas cross 1.0 eV up, which is the classical barrier to capture without light. Any error in HSE06's gap passes into these energies. Stiff modes rule the phonons' mean energy, so the Huang–Rhys factor is a lower bound. This isn't the light of a transition within V's own d or f shells, which wasn't calculated. In our tests in GaN, this method's emission peaks were 0.15 to 0.9 eV too low.", "At a charge of +3 at least one starting structure didn't settle, or rearranged the whole cell, and is left out. Where V has a partly filled d or f shell, its levels are less sure, since r²SCAN misplaces such a shell. The spin isn't settled, since with one unpaired electron the charge of −2 lies only about 0.02 eV higher than with three. That near the conduction-band bottom, and at so high a charge, (−2/−3) may not lie in the gap at all, given the error of the correction for the cell's size.", "O₂ is taken as no richer than at 1000 K and 1 bar, and all else is at 0 K. With the Fermi level less than 0.88 eV above the valence-band top, or less than 0.08 eV below the conduction-band bottom, its energy is below zero, so it would form until it had pushed the Fermi level back.", "The size correction reaches 1.5 eV, so the energy at a charge of +3 is less sure. The level (−2/−3) lies inside r²SCAN's own conduction band, and would leave the gap if it moved with that edge to HSE06's. By this method, the last electron at a charge of −2 and −3 is bound hardly more deeply, if at all, than one that traps itself in the perfect crystal, which gains 1.22 eV with its self-interaction avoided. So it may belong or pass to the host, and those charges may not be stable. Only the nearest neighbours are listed, so longer bonds may be left out. HSE06 often makes so wide a gap too narrow, by a few tenths of an eV or, in the widest, by over 2 eV, so levels may lie further from one edge or both than is given, and one just inside the true gap may be missed. The edges' error also passes into the formation energies of charged states, and of those with a shallow or localised carrier.", "At one or more charges, the potentials at the distant atoms, on which the correction for the supercell's size is aligned, disagree among themselves. So that correction is unusually uncertain there, and the values that it's likeliest to spoil aren't given."]}, "run_times": {"this_property": ["Our DFT code, r²SCAN single point, 9 runs: from 16 s (32 atoms, 24 k-points) to 7.1 min (128 atoms, 1 k-point, spin-polarised, charged cell) on 4 vCPUs, summing to 30 min.", "Our DFT code, HSE06 single point with band energies (32 atoms, 18 k-points, bands at 1 k-point): 92 s on 16 vCPUs (AMD EPYC).", "Our DFT code, r²SCAN single point with band energies (32 atoms, 75 k-points, bands at 4 k-points): 11 s on 16 vCPUs (AMD EPYC).", "Our DFT code, r²SCAN DFPT Γ-point phonons, permittivity and Born charges with their ground state (32 atoms, 24 k-points, further k-points of its own for the field's response): 2.1 min on 16 vCPUs (AMD EPYC).", "pydefect, finite-size charge corrections, 47 runs: 2 to 3 s each on 4 vCPUs, summing to 2.1 min.", "Its runs, timed or not, include those on the perfect crystal, and any on an element, but not those behind its hull of competing phases."]}}